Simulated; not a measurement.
{"material": "amorphous SiO₂/largely crystalline HfO₂ with an oxide layer of 75% Ca and 25% Na", "family": "dipole layers between amorphous silica and largely crystalline hafnia", "design": {"dopant": "Ca", "codopant": "Na", "share": 25}, "added_cations_1e14_per_cm2": {"Ca": 5.44, "Na": 1.81}, "method": "Learned potentials made this structure. NEP89 quenched the two films, and PET-MAD relaxed them, and then, with every mass set to 25 u, melted the middle of the stack at 5000 K, held it at 3200 K for 4.5 ps, cooled it to 1400 K in 9 ps and then to 100 K, and relaxed it. r²SCAN at 500 eV (PAW, Γ point, dipole correction) then relaxed it for up to 12 steps, towards 0.12 eV/Å. Atoms tagged 0 stayed where the potentials put them, and those tagged 2 moved as one body. The undoped stacks' and crystalline oxides' values were calculated beforehand in the DFT code, with the same PAW files. A threshold shift is the vacuum step of a blank, which is the same stack with a layer of HfO₂, less this stack's.", "check_against_measurements": "This method missed its check: for six elements, differences between mean shifts were 0.32 V off, where 0.25 was allowed and predicting no change gives 0.44. That supports a large change's direction, and not its size. The other quantities are unchecked. No measured shift was compared for Ca. No measured shift was compared for Na.", "limits": "There is no silicon channel, gate metal or fixed charge, and the layer was put at the interface by hand. The potentials have no explicit long-range electrostatics. PET-MAD's energies favour large dipoles more than r²SCAN's do, so it probably exaggerates differences between layers. The slab's free faces can set its gap. The melt's height is fixed by an assumed volume for each oxide, which the added thickness mostly repeats.", "note": "This is one small glass. Its step scatters from glass to glass by 0.6 to 1.2 V, depending on the layer, so only the mean of many is a prediction. A state's shares are as the DFT code divides it among the atoms, and another division would give other shares.", "zero_of_the_shifts": "The blank only adds HfO₂ to HfO₂, which should shift nothing, yet its vacuum step lies 0.26 ± 0.05 V from that of the stack with no layer, for an unknown cause. So the zero of these shifts is unsure by about that much, and those from the blank were mostly more negative than the measured ones.", "threshold_shift_of_all_cells_V": {"mean": -1.138, "standard_error": 0.086, "cells": 128, "mean_from_the_stack_with_no_layer": -0.874}, "r2SCAN": {"vacuum_step_hafnia_less_silica_eV": 0.029, "slab_gap_eV": 3.655, "highest_filled_state_shares": {"O": 0.95, "Si": 0.0, "Hf": 0.05, "Na": 0.0, "Ca": 0.0}, "lowest_empty_state_shares": {"O": 0.68, "Si": 0.26, "Hf": 0.0, "Na": 0.05, "Ca": 0.01}, "threshold_shift_V": -1.368, "largest_force_left_eV_per_angstrom": 0.109, "dopants": {"Ca": {"effective_coordination_number": 4.97, "oxygen_bond_angstrom": 2.351, "share_of_its_oxygens_on_Si": 0.74, "share_of_its_oxygens_on_Hf": 0.48}, "Na": {"effective_coordination_number": 4.46, "oxygen_bond_angstrom": 2.399, "share_of_its_oxygens_on_Si": 1.0, "share_of_its_oxygens_on_Hf": 0.0}}, "Si_O_Si_bridges": 40, "oxygens_on_one_Si": 16, "O_O_bonds": 0}, "structure_from_the_learned_potentials": {"cell_angstrom": [10.5, 10.5, 29.0], "elements": "O Si O O O O Si O O O Si O O O Si O O Si O Si O Si O O O Si O Si Si O Si Si O O O O Si O O O O O Si O O O O O Si Si Si Si O O O O O O O O Si O O Si Si Si O O Si O Si O Hf O O O Hf Hf Hf O O O Hf Hf O O O Hf Hf O O Hf O O O O Hf O O Hf Hf Hf O O O O O O Hf O Hf O O O O O Hf O Hf Hf O Hf O Hf O O O O O O Hf O Hf O O O O O Hf Hf O O O O O O O O Na Ca O Ca Ca Ca Na Ca O O Ca", "tags": "101011110110010110111010100010111101110000100001001010100100000101101100222222211122122112121111122112221122211121212121212121212211221212111211111111111111111", "positions_angstrom": [[7.979, 1.155, 14.407], [9.276, 6.598, 9.034], [3.271, 1.632, 17.362], [2.996, 5.014, 5.316], [5.323, 0.854, 10.495], [6.56, 9.332, 12.996], [10.023, 4.46, 16.591], [8.271, 0.404, 11.164], [1.563, 6.036, 7.047], [8.958, 6.279, 10.566], [9.587, 1.324, 11.41], [9.256, 2.443, 7.601], [2.486, 1.594, 9.041], [0.332, 5.441, 12.29], [8.118, 1.306, 7.49], [6.504, 2.17, 12.432], [6.677, 6.036, 15.086], [5.619, 5.34, 8.588], [2.802, 0.521, 11.471], [4.001, 10.366, 10.612], [8.818, 3.779, 17.496], [3.418, 9.474, 7.57], [2.28, 1.933, 13.7], [8.483, 7.932, 8.515], [4.384, 9.181, 11.637], [4.455, 5.193, 6.019], [5.246, 6.572, 5.657], [1.819, 4.564, 6.384], [5.939, 8.654, 11.703], [4.248, 5.209, 7.677], [4.266, 2.648, 16.526], [1.185, 2.318, 9.754], [0.161, 3.534, 15.466], [3.409, 5.573, 11.891], [0.328, 7.123, 8.98], [5.808, 7.07, 11.651], [7.773, 2.362, 13.371], [1.585, 2.736, 11.27], [0.644, 3.569, 8.888], [4.739, 2.2, 7.734], [10.146, 8.079, 6.606], [4.772, 8.794, 6.995], [9.501, 6.304, 12.197], [6.522, 4.073, 8.068], [7.016, 1.912, 6.456], [3.622, 9.763, 9.173], [6.17, 6.789, 8.115], [6.644, 9.236, 10.293], [5.922, 2.996, 6.977], [5.887, 7.631, 6.742], [6.891, 0.356, 10.222], [8.675, 8.676, 7.09], [3.304, 3.806, 15.861], [8.685, 10.321, 7.138], [10.316, 1.447, 9.949], [0.257, 4.085, 6.281], [2.465, 3.141, 6.905], [8.19, 5.572, 12.835], [2.119, 8.528, 7.424], [7.323, 1.287, 8.905], [10.026, 3.853, 7.734], [3.101, 0.407, 6.838], [5.366, 3.873, 5.717], [4.957, 5.683, 11.695], [0.922, 7.451, 7.486], [7.018, 5.116, 13.835], [5.752, 4.83, 12.834], [9.201, 5.213, 8.135], [1.759, 1.428, 12.311], [5.423, 5.098, 10.16], [3.167, 1.871, 7.585], [7.318, 8.254, 6.252], [9.724, 2.407, 22.154], [8.369, 9.41, 23.614], [3.118, 5.906, 23.624], [8.368, 5.906, 23.616], [9.736, 5.905, 22.147], [7.067, 4.154, 23.253], [9.736, 9.408, 22.146], [8.318, 8.604, 15.784], [2.101, 9.904, 19.227], [4.381, 9.291, 20.048], [1.822, 7.656, 23.254], [7.074, 7.657, 23.246], [1.576, 6.58, 19.673], [8.31, 0.67, 21.664], [5.919, 2.408, 23.682], [8.47, 3.997, 19.488], [6.573, 7.438, 19.582], [3.06, 4.149, 21.673], [0.268, 0.671, 12.338], [1.814, 0.658, 23.261], [8.412, 7.286, 18.552], [9.972, 9.455, 20.011], [3.2, 4.492, 18.738], [3.264, 7.154, 17.545], [3.698, 0.768, 19.229], [0.666, 2.407, 23.684], [5.589, 4.154, 21.869], [5.224, 4.134, 19.32], [1.525, 4.304, 19.712], [4.484, 5.907, 22.152], [0.34, 4.154, 21.871], [5.928, 5.912, 23.674], [0.796, 4.71, 17.731], [9.847, 5.538, 20.028], [3.073, 7.659, 21.67], [5.588, 0.661, 21.87], [4.472, 2.408, 22.161], [4.43, 2.46, 20.128], [0.571, 0.729, 19.525], [0.193, 8.242, 17.512], [5.93, 9.405, 23.676], [5.169, 1.819, 15.49], [5.599, 7.658, 21.858], [0.254, 0.862, 17.634], [7.067, 0.659, 23.253], [5.372, 3.501, 17.439], [4.484, 9.408, 22.154], [9.619, 9.83, 16.89], [3.11, 2.41, 23.642], [3.194, 7.77, 19.388], [8.311, 4.148, 21.665], [10.254, 7.552, 19.296], [0.677, 5.91, 23.678], [5.498, 0.602, 18.49], [3.118, 9.41, 23.626], [1.82, 2.296, 19.706], [0.34, 0.661, 21.87], [3.059, 0.67, 21.675], [7.613, 6.991, 16.592], [9.407, 5.91, 16.156], [1.816, 4.154, 23.26], [8.361, 2.408, 23.633], [1.824, 6.09, 15.187], [0.351, 7.657, 21.861], [6.943, 2.727, 19.569], [8.324, 7.659, 21.66], [7.166, 0.606, 19.461], [2.578, 5.451, 16.832], [7.064, 9.265, 20.038], [0.676, 9.404, 23.677], [4.624, 6.254, 20.009], [7.56, 3.657, 14.379], [8.145, 0.486, 17.763], [9.03, 2.614, 12.239], [6.033, 7.456, 17.725], [0.029, 10.05, 15.204], [1.683, 5.802, 10.569], [0.221, 7.545, 15.018], [9.673, 7.738, 12.901], [5.312, 0.726, 13.594], [8.712, 9.624, 13.654], [7.261, 2.225, 16.429], [7.268, 3.881, 10.96], [1.914, 4.488, 13.591], [6.921, 5.315, 19.506], [9.72, 2.416, 20.049], [1.314, 1.596, 15.77]]}, "structure_after_r2SCAN": {"cell_angstrom": [10.5, 10.5, 29.0], "elements": "O Si O O O O Si O O O Si O O O Si O O Si O Si O Si O O O Si O Si Si O Si Si O O O O Si O O O O O Si O O O O O Si Si Si Si O O O O O O O O Si O O Si Si Si O O Si O Si O Hf O O O Hf Hf Hf O O O Hf Hf O O O Hf Hf O O Hf O O O O Hf O O Hf Hf Hf O O O O O O Hf O Hf O O O O O Hf O Hf Hf O Hf O Hf O O O O O O Hf O Hf O O O O O Hf Hf O O O O O O O O Na Ca O Ca Ca Ca Na Ca O O Ca", "tags": "101011110110010110111010100010111101110000100001001010100100000101101100222222211122122112121111122112221122211121212121212121212211221212111211111111111111111", "positions_angstrom": [[8.284, 1.159, 14.254], [9.276, 6.598, 9.034], [3.562, 1.639, 17.078], [2.996, 5.014, 5.316], [5.304, 0.853, 10.547], [6.566, 9.46, 12.944], [10.308, 4.396, 16.312], [8.416, 0.347, 11.124], [1.563, 6.036, 7.047], [8.924, 6.237, 10.539], [9.697, 1.301, 11.366], [9.256, 2.443, 7.601], [2.486, 1.594, 9.041], [0.474, 5.524, 12.152], [8.118, 1.306, 7.49], [6.708, 2.072, 12.208], [6.814, 5.982, 15.033], [5.619, 5.34, 8.588], [2.78, 0.383, 11.387], [4.044, 10.308, 10.598], [9.135, 3.651, 17.194], [3.418, 9.474, 7.57], [2.606, 1.796, 13.576], [8.483, 7.932, 8.515], [4.416, 9.068, 11.559], [4.455, 5.193, 6.019], [5.246, 6.572, 5.657], [1.819, 4.564, 6.384], [6.019, 8.684, 11.676], [4.248, 5.209, 7.677], [4.541, 2.676, 16.251], [1.227, 2.349, 9.753], [0.458, 3.522, 15.143], [3.545, 5.767, 11.92], [0.328, 7.123, 8.98], [6.023, 7.09, 11.659], [7.929, 2.321, 13.23], [1.677, 2.711, 11.275], [0.644, 3.569, 8.888], [4.739, 2.2, 7.734], [10.146, 8.079, 6.606], [4.772, 8.794, 6.995], [9.596, 6.31, 12.113], [6.522, 4.073, 8.068], [7.016, 1.912, 6.456], [3.622, 9.763, 9.173], [6.17, 6.789, 8.115], [6.685, 9.319, 10.284], [5.922, 2.996, 6.977], [5.887, 7.631, 6.742], [6.939, 0.454, 10.32], [8.675, 8.676, 7.09], [3.589, 3.842, 15.599], [8.685, 10.321, 7.138], [10.421, 1.399, 9.915], [0.257, 4.085, 6.281], [2.465, 3.141, 6.905], [8.355, 5.567, 12.844], [2.119, 8.528, 7.424], [7.323, 1.287, 8.905], [10.026, 3.853, 7.734], [3.101, 0.407, 6.838], [5.366, 3.873, 5.717], [5.093, 5.748, 11.692], [0.922, 7.451, 7.486], [7.148, 5.071, 13.782], [5.896, 4.807, 12.752], [9.201, 5.213, 8.135], [1.863, 1.368, 12.261], [5.473, 5.134, 10.159], [3.167, 1.871, 7.585], [7.318, 8.254, 6.252], [10.096, 2.361, 21.853], [8.741, 9.365, 23.314], [3.49, 5.861, 23.324], [8.741, 5.86, 23.315], [10.109, 5.86, 21.846], [7.44, 4.108, 22.953], [10.109, 9.362, 21.845], [8.612, 8.533, 15.598], [2.489, 9.852, 18.911], [4.786, 9.231, 19.749], [2.194, 7.61, 22.954], [7.446, 7.611, 22.945], [1.946, 6.532, 19.317], [8.682, 0.625, 21.363], [6.291, 2.363, 23.382], [8.81, 3.951, 19.182], [6.915, 7.438, 19.383], [3.433, 4.103, 21.372], [0.36, 0.683, 12.34], [2.186, 0.613, 22.961], [8.749, 7.274, 18.33], [10.36, 9.399, 19.718], [3.512, 4.449, 18.456], [3.647, 7.145, 17.233], [4.058, 0.745, 18.912], [1.039, 2.361, 23.383], [5.962, 4.108, 21.569], [5.545, 4.12, 19.041], [1.835, 4.199, 19.43], [4.857, 5.861, 21.851], [0.713, 4.108, 21.57], [6.301, 5.866, 23.373], [1.076, 4.625, 17.45], [10.211, 5.482, 19.733], [3.445, 7.613, 21.369], [5.96, 0.615, 21.569], [4.844, 2.362, 21.86], [4.803, 2.414, 19.826], [0.95, 0.668, 19.282], [0.54, 8.147, 17.23], [6.302, 9.359, 23.375], [5.421, 1.845, 15.201], [5.972, 7.612, 21.557], [0.57, 0.797, 17.411], [7.439, 0.614, 22.952], [5.673, 3.471, 17.168], [4.856, 9.363, 21.853], [9.942, 9.761, 16.699], [3.482, 2.364, 23.342], [3.56, 7.75, 19.076], [8.683, 4.102, 21.364], [10.618, 7.481, 19.026], [1.049, 5.864, 23.377], [5.851, 0.593, 18.157], [3.49, 9.364, 23.325], [2.222, 2.221, 19.42], [0.713, 0.615, 21.57], [3.432, 0.625, 21.374], [7.881, 6.955, 16.437], [9.649, 5.84, 15.923], [2.188, 4.108, 22.96], [8.733, 2.363, 23.332], [2.032, 6.078, 14.986], [0.723, 7.612, 21.56], [7.312, 2.68, 19.3], [8.696, 7.613, 21.36], [7.474, 0.563, 19.224], [2.858, 5.466, 16.603], [7.442, 9.248, 19.851], [1.049, 9.358, 23.376], [4.983, 6.198, 19.723], [7.652, 3.588, 14.24], [8.478, 0.416, 17.56], [9.163, 2.652, 12.095], [6.351, 7.557, 17.546], [0.285, 10.002, 14.997], [1.875, 6.78, 10.923], [0.438, 7.527, 14.814], [9.797, 7.789, 12.696], [5.168, 0.85, 13.34], [8.785, 9.6, 13.554], [7.482, 2.096, 16.274], [7.514, 4.046, 10.92], [2.041, 4.477, 13.432], [7.276, 5.279, 19.112], [10.153, 2.429, 19.749], [1.57, 1.577, 15.608]]}, "run_times": ["melt and quench of 2 cells with the learned potential PET-MAD, 64 runs (159 atoms): 2,047 to 5,089 s each on 4 vCPUs (AMD EPYC, Intel Xeon).", "r²SCAN relaxation, 128 runs (159 atoms): 94 to 1,174 s each on 16 vCPUs (AMD EPYC, Intel Xeon).", "HSE06 single point, 4 runs (159 atoms): 416 to 817 s each on 16 vCPUs (AMD EPYC, Intel Xeon)."]}